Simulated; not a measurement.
{"formula": "InGaO3", "space_group": "P6_3/mmc", "property": "Seebeck coefficient against doping and temperature", "of": {"carriers": "electrons"}, "method": {"name": "Boltzmann equation at a constant relaxation time, on r²SCAN's bands with spin–orbit coupling", "program": "The DFT code and BoltzTraP2 26.3.1", "known_error": "In our only tests with gaps over 1 eV in r²SCAN, on three oxides and TiCoSb, whose gaps reach 2.2 eV, it fell short of all 14 measured coefficients, typically by a third."}, "notes": ["BoltzTraP2 interpolated the bands from 79 k-points that symmetry leaves distinct, and misses further points near the edges by about 6 meV.", "Each mass is that of one parabolic band with as many electrons and the same conductivity or Seebeck coefficient.", "The values without an axis are for grains of all orientations side by side.", "While one sign of carrier conducts, the coefficient depends on how the relaxation time changes with energy, and not on its length. The second set of values has scattering in proportion to the density of states, which in doped crystals missed measurements by more, nearly always falling short, and sometimes had the wrong sign.", "The highest power factor is sought among the dopings of 10¹⁷ to 10²¹ per cm³ that give the coefficient the carriers' own sign, and leave the Fermi level within 0.5 eV of the gap.", "Doping only moves the Fermi level in the static crystal's bands, which is crude at 10²¹ per cm³. Phonon drag and polarons are left out, and whether the crystal can be so doped or so heated isn't calculated.", "The remaining notes are on the crystal's structure and ground state.", "The gap of an oxide of Zn, Cd, In or tetravalent Sn in r²SCAN is often half the real one."], "caution": "Some of these results are doubtful; see the notes after them.", "values": {"net_doping_per_cm3": [1e+18, 1e+19, 1e+20, 1e+21], "seebeck_coefficient_microvolt_per_K": {"300 K": [-304, -128, -34, null], "600 K": [-393, -203, -68, null], "900 K": [-447, -254, -99, null]}, "seebeck_coefficient_with_scattering_by_density_of_states_microvolt_per_K": {"300 K": [-255, -93, -17, null], "600 K": [-343, -158, -38, null], "900 K": [-394, -203, -60, null]}, "seebeck_coefficient_by_axis_microvolt_per_K": {"a": {"300 K": [-304, -128, -35, null], "600 K": [-393, -204, -67, null], "900 K": [-448, -254, -97, null]}, "c": {"300 K": [-303, -129, -34, null], "600 K": [-392, -202, -70, null], "900 K": [-447, -254, -102, null]}}, "conductivity_over_relaxation_time_1e18_per_ohm_m_s": {"300 K": [0.12, 1.2, 10, null], "600 K": [0.12, 1.2, 10, null], "900 K": [0.11, 1.1, 10, null]}, "conductivity_over_relaxation_time_by_axis_1e18_per_ohm_m_s": {"a": {"300 K": [0.12, 1.2, 10, null], "600 K": [0.12, 1.1, 10, null], "900 K": [0.11, 1.1, 10, null]}, "c": {"300 K": [0.12, 1.2, 10, null], "600 K": [0.12, 1.2, 10, null], "900 K": [0.12, 1.1, 10, null]}}, "fermi_level_above_the_conduction_band_bottom_eV": {"300 K": [-0.02, 0.06, 0.32, null], "600 K": [-0.1, 0.03, 0.31, null], "900 K": [-0.21, -0.01, 0.3, null]}, "conductivity_mass_in_electron_masses": {"300 K": [0.23, 0.24, 0.28, null], "600 K": [0.24, 0.24, 0.28, null], "900 K": [0.25, 0.25, 0.28, null]}, "seebeck_mass_in_electron_masses": {"300 K": [0.23, 0.23, 0.25, null], "600 K": [0.23, 0.23, 0.25, null], "900 K": [0.23, 0.23, 0.25, null]}, "highest_power_factor_over_relaxation_time_1e10_W_per_m_K2_s": {"300 K": 2.0, "600 K": 5.3, "900 K": 9.9}, "doping_at_that_power_factor_per_cm3": {"300 K": 1e+19, "600 K": 3e+19, "900 K": 7e+19}, "seebeck_coefficient_at_that_power_factor_microvolt_per_K": {"300 K": -131, "600 K": -137, "900 K": -118}, "gap_of_these_bands_eV": 2.22}, "structure": {"cell": {"a": 3.321, "c": 12.046}, "sites": [["In", "2a", 0, 0, 0], ["Ga", "2c", "1/3", "2/3", 0.25], ["O", "2b", 0, 0, 0.25], ["O", "4f", "1/3", "2/3", 0.0875]], "relaxed_in": "r²SCAN", "starting_structure": "a measured one from the Crystallography Open Database"}, "ground_state": {"method": "r²SCAN", "program": "dft", "energy_above_hull_meV_per_atom": 0, "magnetic_order": "none"}, "notes_on_the_results": {"notes": ["The bands have a gap of 2.22 eV, against a gap of 2.22 eV without spin–orbit coupling.", "Within 0.3 eV of their bottom, the conduction bands have minima at Γ (one valley).", "A null Seebeck coefficient at one doping is where the Fermi level would lie over 0.5 eV beyond the gap, which wasn't calculated."]}, "run_times": {"this_property": ["r²SCAN+SOC single point with band energies, 2 runs (10 atoms, 98 k-points): 16 s (bands at 32 k-points) and 32 s (bands at 74 k-points) on 16 vCPUs (Intel Xeon).", "r²SCAN+SOC single point with band energies (10 atoms, 98 k-points, bands at 13 k-points): 42 s on 4 vCPUs (Intel Xeon).", "BoltzTraP2, band interpolation and Boltzmann transport (10 atoms, 12 bands, 79 irreducible k-points): 8 s on 4 vCPUs (Intel Xeon).", "BoltzTraP2, band interpolation and search for valleys (10 atoms, 12 bands, 79 irreducible k-points): 3 s on 4 vCPUs (Intel Xeon).", "Together these used 16 vCPU-minutes."]}}